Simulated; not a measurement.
{"formula": "CaHI", "space_group": "P4/nmm", "property": "band gap under pressure", "method": {"name": "r²SCAN+rVV10, from cells of slightly less and more volume with the shape and atoms relaxed, at 0 K", "program": "dft", "known_error": "In our tests of r²SCAN on nine mostly stiff crystals without moments, the gap's dE/d ln V was on average 1.0 eV from the measured one and its dE/dP 7 meV per GPa, though a soft crystal's error per GPa can be many times that."}, "notes": ["Its molecules, chains or layers are only weakly bound to one another, so the modulus, and any slope per GPa, is rough.", "The slopes leave out spin–orbit coupling, which can change them.", "The remaining notes are on the crystal's structure and ground state.", "The gap in r²SCAN+rVV10 is typically 20 to 30% too narrow, by our tests.", "With spin–orbit coupling a gap in r²SCAN+rVV10 is usually too narrow, so it needn't be nearer the real one than the gap without."], "values": {"gap_slope_with_pressure_meV_per_GPa": -179, "gap_slope_with_log_volume_eV": 3.76, "least_direct_gap_slope_with_log_volume_eV": 3.57, "hydrostatic_bulk_modulus_GPa": 21.0}, "structure": {"origin_choice": 2, "cell": {"a": 4.002, "c": 8.773}, "sites": [["Ca", "2c", 0.25, 0.25, 0.1382], ["H", "2a", 0.75, 0.25, 0], ["I", "2c", 0.25, 0.25, 0.6826]], "relaxed_in": "r²SCAN+rVV10", "starting_structure": "a measured one from the Crystallography Open Database"}, "ground_state": {"method": "r²SCAN+rVV10", "program": "dft", "energy_above_hull_meV_per_atom": 0, "band_gap_eV": 3.61, "band_gap_with_spin_orbit_eV": 3.42, "magnetic_order": "none"}, "notes_on_the_results": {"notes": ["With 2% less and more volume (steps of 0.02 in ln V), and the shape and atoms relaxed, the pressure changes by +0.46 and −0.38 GPa, which is a bulk modulus of 21.0 GPa. Each 1% of volume changes a by 0.13% and c by 0.75%.", "The r²SCAN+rVV10 gap changes by −74 meV when squeezed and by +76 meV when stretched, so dE/d ln V is 3.76 eV and dE/dP is −178.6 meV per GPa.", "The least direct gap changes by −73 meV when squeezed and by +70 meV when stretched, so its dE/d ln V is 3.57 eV and its dE/dP is −169.7 meV per GPa.", "The remaining notes are on the crystal's structure and ground state.", "Its volume ends 5% smaller than in the measured structure from which it began. The calculation leaves out thermal and zero-point expansion."]}, "run_times": {"this_property": ["r²SCAN+rVV10 relaxation in a fixed cell, 5 runs (6 atoms, 294 k-points): from 10 s (1 step) to 19 s (4 steps) on 4 vCPUs (AMD EPYC), summing to 75 s.", "r²SCAN+rVV10 single point with band energies, 3 runs (6 atoms, 64 k-points, bands at 26 k-points): 8 to 9 s each on 4 vCPUs (AMD EPYC), summing to 26 s.", "Together these used 6.7 vCPU-minutes."]}}